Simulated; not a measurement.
{"formula": "CaIr12B6", "space_group": "R-3m", "property": "electric field gradients and quadrupole couplings", "method": {"name": "r²SCAN", "program": "dft", "known_error": "These runs use's own PAW data, which differ from the ground state's."}, "notes": ["The gradients are for atoms at rest. Vzz is the tensor's principal value of largest size. A coupling is the size of eQVzz/h, for the isotope's tabulated quadrupole moment Q (Stone, IAEA, INDC(NDS)-0833, 2021). A site's number counts its element's sites in the structure's order.", "Spin–orbit coupling is left out, which can move the gradients at and beside Ir. In our tests it moved some heavy elements' by next to nothing, and Bi's in Bi₂Se₃ by over half."], "caution": "Some of these results are doubtful; see the notes after them.", "structure": {"cell": {"a": 10.211, "c": 8.154}, "sites": [["Ca", "3a", 0, 0, 0], ["Ir", "18g", 0.3648, 0, 0.5], ["Ir", "18h", 0.0878, 0.9122, 0.3598], ["B", "18h", 0.1459, 0.8541, 0.6247]], "relaxed_in": "r²SCAN", "starting_structure": "a calculated one from the Alexandria database"}, "values": {"sites": {"Ca": {"Vzz_1e21_V_per_m2": -2.32, "asymmetry": 0.0, "isotope": "43Ca", "quadrupole_coupling_size_MHz": 2.29, "highest_NQR_line_MHz": 0.49}, "Ir1": {"Vzz_1e21_V_per_m2": -15.5, "asymmetry": 0.83, "Vzz_axis": "at 40° to its shortest bond (to B)", "isotope": "191Ir", "quadrupole_coupling_size_MHz": 305, "highest_NQR_line_MHz": 169}, "Ir2": {"Vzz_1e21_V_per_m2": 11.0, "asymmetry": 0.48, "Vzz_axis": "at 87° to its shortest bond (to B)", "isotope": "191Ir", "quadrupole_coupling_size_MHz": 218, "highest_NQR_line_MHz": 113}, "B": {"Vzz_1e21_V_per_m2": -0.54, "asymmetry": 0.86, "isotope": "11B", "quadrupole_coupling_size_MHz": 0.533, "highest_NQR_line_MHz": 0.298}}}, "ground_state": {"method": "r²SCAN", "program": "dft", "energy_above_hull_meV_per_atom": 77, "magnetic_order": "none"}, "notes_on_the_results": {"notes": ["By Löwdin's projections in the DFT code, Ir1's d orbitals hold 7.82 electrons, and dxy + dx²−y² − (dxz + dyz)/2 − dz² is +0.03, with z along the axis of Vzz; Ir2's d orbitals hold 7.85 electrons, and dxy + dx²−y² − (dxz + dyz)/2 − dz² is −0.04, with z along the axis of Vzz. These counts move charge from anions to cations, so they compare only between sites with like neighbours, and to about 0.03 electron. A positive imbalance makes Vzz more positive, but uneven p orbitals, which aren't counted, often outweigh it.", "The gradient at Ir1 and Ir2 is less sure than the known error says.", "At Ca and B, a coarser mesh of k-points may change the gradient by up to a quarter, or by 0.04 × 10²¹ V/m² where it is small.", "Where the asymmetry is near 1, Vzz's sign and axis say little."]}, "run_times": {"this_property": ["r²SCAN single point with electric field gradients (19 atoms, 800 k-points): 1.8 min on 4 vCPUs (Intel Xeon).", "r²SCAN single point with electric field gradients on a coarser k-mesh as a check (19 atoms, 350 k-points): 66 s on 4 vCPUs (Intel Xeon).", "r²SCAN single point (19 atoms, 350 k-points): 16 s on 16 vCPUs (Intel Xeon).", "Together these used 16 vCPU-minutes."]}}